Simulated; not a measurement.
{"formula": "KScSn2Br8", "space_group": "P2/m", "property": "electric field gradients and quadrupole couplings", "method": {"name": "r²SCAN+rVV10", "program": "dft", "known_error": "In our tests on 74 crystals, 83 quadrupole couplings of various elements lay typically 10% from the measured ones, and within 25% four times in five, though small ones can be far off."}, "notes": ["The gradients are for atoms at rest. Vzz is the tensor's principal value of largest size. A coupling is the size of eQVzz/h, for the isotope's tabulated quadrupole moment Q (Stone, IAEA, INDC(NDS)-0833, 2021). A site's number counts its element's sites in the structure's order.", "Spin–orbit coupling is left out, which can move the gradients at and beside Sn. In our tests it moved some heavy elements' by next to nothing, and Bi's in Bi₂Se₃ by over half.", "The remaining notes are on the crystal's structure and ground state.", "The gap of a halide in r²SCAN+rVV10 is typically 25 to 35% too narrow, by our tests."], "caution": "Some of these results are doubtful; see the notes after them.", "structure": {"cell": {"a": 6.582, "b": 8.723, "c": 6.998, "beta": 91.5}, "sites": [["K", "1a", 0, 0, 0], ["Sc", "1b", 0, 0.5, 0], ["Sn", "2l", 0.5, 0.2546, 0.5], ["Br", "2m", 0.2635, 0, 0.628], ["Br", "2n", 0.2145, 0.5, 0.6818], ["Br", "4o", 0.2467, 0.2859, 0.144]], "relaxed_in": "r²SCAN+rVV10", "starting_structure": "a calculated one from the Alexandria database"}, "values": {"sites": {"K": {"Vzz_1e21_V_per_m2": -1.02, "asymmetry": 0.33, "isotope": "39K", "quadrupole_coupling_size_MHz": 1.49, "highest_NQR_line_MHz": 0.757}, "Sc": {"Vzz_1e21_V_per_m2": -0.34, "asymmetry": 0.01, "isotope": "45Sc", "quadrupole_coupling_size_MHz": 1.83, "highest_NQR_line_MHz": 0.391}, "Sn": {"Vzz_1e21_V_per_m2": -3.63, "asymmetry": 0.31}, "Br1": {"Vzz_1e21_V_per_m2": -16.8, "asymmetry": 0.85, "Vzz_axis": "at 88° to its shortest bond (to Sn)", "isotope": "79Br", "quadrupole_coupling_size_MHz": 125, "highest_NQR_line_MHz": 69.7}, "Br2": {"Vzz_1e21_V_per_m2": -17.5, "asymmetry": 0.89, "Vzz_axis": "at 80° to its shortest bond (to Sc)", "isotope": "79Br", "quadrupole_coupling_size_MHz": 131, "highest_NQR_line_MHz": 73.3}, "Br3": {"Vzz_1e21_V_per_m2": 19.4, "asymmetry": 0.44, "Vzz_axis": "at 23° to its shortest bond (to Sc)", "isotope": "79Br", "quadrupole_coupling_size_MHz": 145, "highest_NQR_line_MHz": 74.6}}}, "ground_state": {"method": "r²SCAN+rVV10", "program": "dft", "energy_above_hull_meV_per_atom": 71, "magnetic_order": "none"}, "notes_on_the_results": {"notes": ["By Löwdin's projections, Br1's p orbital along the axis of Vzz holds 1.93 electrons, and the two across it 1.74 each on average; Br2's p orbital along the axis of Vzz holds 1.91 electrons, and the two across it 1.75 each on average; Br3's p orbital along the axis of Vzz holds 1.70 electrons, and the two across it 1.89 each on average. These counts move charge from anions to cations, so they compare only between sites with like neighbours, and to about 0.03 electron. In our tests an imbalance of under 0.2 electron followed the gradient poorly.", "Where the asymmetry is near 1, Vzz's sign and axis say little."]}, "run_times": {"this_property": ["r²SCAN+rVV10 single point with electric field gradients (12 atoms, 96 k-points): 5 s on 16 vCPUs (AMD EPYC).", "r²SCAN+rVV10 single point (12 atoms, 96 k-points): 19 s on 16 vCPUs (Intel Xeon).", "Together these used 6.4 vCPU-minutes."]}}